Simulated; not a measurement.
{"formula": "Li2U3O7(PO4)2", "space_group": "I4_1/amd", "property": "lattice thermal conductivity", "of": {"temperature_K": 300}, "method": {"name": "the phonons' Boltzmann equation with three-phonon, four-phonon and isotope scattering, and wave-like tunnelling between branches, on forces from r²SCAN", "program": "The DFT code, phono3py 4.13 and FourPhonon 1.3, with our own scripts for the force constants", "known_error": "In our tests near 300 K, some in PBEsol, crystals that were too anharmonic for this method or had imaginary modes came out at 0.3 to 4 times the measured value."}, "notes": ["An element's sites are numbered in the order in which the structure lists them.", "Wavevectors q are in the reciprocal axes of the conventional cell.", "The vibrations are calculated without spin–orbit coupling, which can shift them with such heavy atoms.", "The remaining notes are on the crystal's structure and ground state.", "Where empty 5f levels set the gap, that in r²SCAN can be far narrower than a hybrid functional's, and we haven't tested it against measurement.", "With spin–orbit coupling a gap in r²SCAN is usually too narrow, so it needn't be nearer the real one than the gap without."], "caution": "Some of these results are doubtful; see the notes after them.", "structure": {"origin_choice": 2, "cell": {"a": 7.146, "c": 25.244}, "sites": [["Li", "8e", 0, 0.25, 0.0605], ["U", "4a", 0, 0.75, 0.125], ["U", "8e", 0, 0.25, 0.2913], ["P", "8e", 0, 0.25, 0.1634], ["O", "4b", 0, 0.25, 0.375], ["O", "8e", 0, 0.25, 0.8049], ["O", "16h", 0, 0.0016, 0.7116], ["O", "16h", 0, 0.0788, 0.1266], ["O", "16h", 0, 0.0823, 0.5481]], "relaxed_in": "r²SCAN", "starting_structure": "a measured one from the Crystallography Open Database"}, "values": {"conductivity_W_per_m_K": null}, "ground_state": {"method": "r²SCAN", "program": "dft", "energy_above_hull_meV_per_atom": 0, "magnetic_order": "none"}, "notes_on_the_results": {"notes": ["The conductivity isn't settled, since at 300 K the calculated widths of its phonons are on average 9.8% of their frequencies, and we trust this perturbation theory only up to 8%. The fitted force constants give no imaginary phonon.", "The solution itself came to 1.79 W/(m K), as a mean over directions. That and the figures below may be far off, and count as no values. In our tests, crystals that were too anharmonic mostly came out at 0.4 to 0.9 times their measured conductivities, but CuI at 4 times. The force constants were fitted to the forces in 32 randomly displaced supercells, with Born charges found by perturbation theory with r²SCAN.", "By direction, the solution came to 1.73 W/(m K) in the plane of a and b, and 1.92 along c. These values by direction aren't settled, since the mesh of phonons is too coarse for them.", "The heat capacity is 2.02 MJ/(m³ K). In displacements as large as classical thermal motion's, the cubic forces are 15% of the harmonic ones. The strongest bonds set that figure, which says little of a loosely held atom. Over all the modes, most of which carry little heat, the phonons' widths are on average 9.8% of their frequencies. Four-phonon collisions make 25% of the scattering of those that carry the heat.", "Half of the heat is carried by phonons below 49 cm⁻¹, and nine tenths below 101, in a spectrum that reaches 1117 and whose widest gap runs from 657 to 835. Half is carried by free paths of over 13 nm, in modes that hold 0.79% of the heat capacity. Half is carried by phonons that are faster than 2.0 km/s, and half by those that live longer than 6.0 ps. These medians follow whichever modes still carry the heat, so more scattering can raise them.", "By frequency, in steps of 20 cm⁻¹ from zero, the shares of the heat are 30, 16, 22, 14, 6, 3, 2, 1 and 1%, with 5% above 180. By branch, counted from the lowest at each wavevector, the first 6 carry 22, 22, 6, 7, 8 and 2%, and the other 126 together 34%.", "These are the 8 modes with the largest shares of the heat on this mesh of 150 wavevectors, each with its number of equivalent wavevectors, its frequency, speed and lifetime, and their joint share: branch 2 at q = (1/5, 0, 0), ×4, 19 cm⁻¹, 2.1 km/s, 54 ps, 7.1%; branch 2 at q = (1/5, 0, 1/3), ×8, 24 cm⁻¹, 2.2 km/s, 22 ps, 5.3%; branch 1 at q = (1/5, 0, 1/3), ×8, 13 cm⁻¹, 1.5 km/s, 45 ps, 5.1%; branch 1 at q = (0, 0, 1/3), ×2, 9 cm⁻¹, 2.0 km/s, 210 ps, 4.3%; branch 2 at q = (0, 0, 1/3), ×2, 9 cm⁻¹, 2.0 km/s, 210 ps, 4.3%; branch 1 at q = (1/5, 0, 2/3), ×8, 19 cm⁻¹, 1.7 km/s, 30 ps, 3.1%; branch 7 at q = (1/5, 0, 2/3), ×8, 58 cm⁻¹, 4.1 km/s, 4.6 ps, 2.7%; branch 1 at q = (1/5, 1/5, 0), ×4, 27 cm⁻¹, 2.1 km/s, 29 ps, 2.7%. The modes nearest Γ also stand for the longer waves that the mesh misses, so their shares, and those of the lowest frequencies, depend on the mesh. The four-phonon rates are sampled at random, so the lifetime and share of a mode that is scattered mostly that way can be far off.", "It would be 33% higher without four-phonon scattering, the same with one isotope of each element, and the same by relaxation times. Tunnelling between modes gives 25% of it, or 0.45 W/(m K), which is left out of the shares of the heat above. Our own correction for the longest sound waves, which phono3py's mesh samples poorly, gives 6% of the conductivity. In grains of 100 nm, whose walls scatter every phonon, it is 1.44 W/(m K), or 80% as much. That includes 0.45 W/(m K) of tunnelling, which was calculated again with the walls' scattering added to the modes' widths. Of the heat in those grains, tunnelling aside, half is carried below 57 cm⁻¹ and nine tenths below 126, and the lowest three branches carry 37%. Tunnelling isn't calculated again for the mean values without four-phonon scattering and with one isotope of each element, but is held at 0.45 W/(m K).", "By the fitted force constants, the lowest optical mode at Γ is 36 cm⁻¹, moving the atoms mostly perpendicular to c, with 100% of its kinetic energy on O (44% on O3 and 31% on O5); and the lowest mode of the waves that double the cell, at q = (1/2, 0, 1/2), is 24 cm⁻¹, moving the atoms mostly perpendicular to c, with 68% of its kinetic energy on U (56% on U2 and 12% on U1) and 26% on O (10% on O3). Under 40 cm⁻¹ the fit can be off by tens of cm⁻¹, and can hide a weak instability. A mode can be low because its atoms are heavy, so these shares needn't show which atom is held most loosely.", "At 300 K its phonons are strongly damped. Heat then also shifts their frequencies, which is left out, and can change the value by a third or more.", "A separate calculation of its harmonic spectrum, by frozen waves, found no imaginary mode at its own wavevectors.", "The remaining notes are on the crystal's structure and ground state.", "The ground state's band edges weren't searched for again with spin–orbit coupling, so its gap with that may be too wide."]}, "run_times": {"this_property": ["Drawing of randomly displaced supercells: 4 s on 4 vCPUs (AMD EPYC).", "r²SCAN single point, 36 runs: from 10 s (132 atoms, 2 k-points) to 3.5 min (220 atoms, 6 k-points) on 16 vCPUs, summing to 34 min.", "r²SCAN DFPT permittivity and Born charges with their ground state (44 atoms, 32 k-points, 32-point k-mesh for the field's response in a reduced basis): 19 min on 16 vCPUs (Intel Xeon).", "phono3py and FourPhonon, phonon Boltzmann transport with three-phonon scattering and randomly sampled four-phonon processes, after a fit of force constants to given forces (44 atoms, 150 three-phonon q-points): 8.2 min on 16 vCPUs (AMD EPYC).", "Together these used 16 vCPU-hours."]}}